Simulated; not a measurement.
{"formula": "LaInTe2", "space_group": "Amm2", "property": "phonon spectrum", "method": {"name": "harmonic phonons by finite displacements in r²SCAN+rVV10", "program": "The DFT code for the forces and phonopy 4.13 for the interpolation, with our own scripts for the force constants and sums", "known_error": "In our tests of r²SCAN on insulators without moments, the highest optical frequency at Γ, without any longitudinal shift, was typically 1.3% from the measured one (91 crystals) and the entropy at 298 K 1.2% (62), with nine in ten within about 6 and 4%, but one soft polar mode was 30% too low."}, "notes": ["The force constants are from frozen waves at 12 distinct wavevectors, on a superlattice that is at least 12 Å across.", "The LO–TO splitting is from Born charges and ε∞ found by perturbation theory with r²SCAN.", "The optical frequencies at Γ are without the shift of the longitudinal modes.", "The sums over the modes are given whether or not the crystal survives to each temperature, and leave out anharmonicity and thermal expansion.", "An instability between the calculated wavevectors could be missed, as could a weak one to a uniform strain.", "The Debye temperature is that of a Debye spectrum with the same mean frequency, and can lie far from the usual one, which rests on the sound waves.", "The dispersion's lines are in the reciprocal axes of the conventional cell, and run from Γ up to the wave that doubles the primitive cell. A point with * is interpolated, which is least sure for the lowest branches, and can make a real mode imaginary. At ζ = 0 the longitudinal modes have their shift for that direction.", "Wavevectors q are in the reciprocal axes of the conventional cell.", "The values leave out spin–orbit coupling."], "caution": "Some of these results are doubtful; see the notes after them.", "structure": {"cell": {"a": 4.653, "b": 4.427, "c": 12.048}, "sites": [["La", "2a", 0, 0, 0], ["In", "2b", 0.5, 0, 0.1981], ["Te", "2a", 0, 0, 0.7104], ["Te", "2b", 0.5, 0, 0.4344]], "relaxed_in": "r²SCAN+rVV10", "starting_structure": "a calculated one from the Alexandria database"}, "values": {"has_imaginary_modes": null, "highest_frequency_cm-1": 173, "optical_frequencies_at_gamma_cm-1": [13, 67, 92, 94, 96, 118, 129, 133, 164], "highest_longitudinal_frequency_at_gamma_cm-1": 168, "frequencies_at_zone_boundary_cm-1": {"q = (0, 0, 1)": [8, 37, 48, 57, 80, 80, 96, 97, 120, 129, 131, 173], "q = (1/2, 1/2, 1/2)": [26, 60, 63, 65, 80, 84, 87, 92, 121, 126, 132, 165], "q = (1/2, 0, 0)": [51, 66, 72, 82, 90, 93, 98, 111, 116, 129, 130, 164], "q = (1/2, 0, 1)": [51, 60, 70, 85, 85, 92, 98, 112, 120, 129, 136, 170], "q = (0, 1/2, 1/2)": [60, 75, 80, 90, 95, 99, 104, 113, 114, 118, 134, 164]}, "dispersion_cm-1": {"(ζ, 0, 0)": {"ζ = 0": [0, 0, 0, 13, 69, 94, 96, 114, 118, 129, 144, 164], "ζ = 1/8*": [21, 22, 27, 32, 75, 95, 96, 110, 122, 128, 143, 164], "ζ = 1/4*": [37, 40, 51, 60, 86, 90, 100, 105, 123, 125, 140, 164], "ζ = 3/8*": [47, 56, 71, 79, 83, 94, 102, 106, 117, 128, 134, 164], "ζ = 1/2": [51, 66, 72, 82, 90, 93, 98, 111, 116, 129, 130, 164]}, "(0, ζ, 0)": {"ζ = 0": [0, 0, 0, 43, 67, 92, 96, 103, 118, 133, 153, 164], "ζ = 1/4*": [29, 51, 65, 73, 83, 91, 95, 104, 116, 127, 147, 163], "ζ = 1/2": [61, 75, 83, 87, 95, 101, 104, 112, 113, 116, 135, 164], "ζ = 3/4*": [56, 58, 69, 77, 87, 94, 98, 101, 113, 124, 132, 169], "ζ = 1": [8, 37, 48, 57, 80, 80, 96, 97, 120, 129, 131, 173]}, "(0, 0, ζ)": {"ζ = 0": [0, 0, 0, 13, 67, 92, 94, 98, 129, 133, 139, 168], "ζ = 1/4*": [9, 14, 18, 27, 65, 92, 93, 98, 129, 132, 136, 169], "ζ = 1/2": [9, 25, 31, 51, 62, 88, 95, 97, 129, 131, 132, 171], "ζ = 3/4*": [8, 34, 43, 59, 71, 83, 97, 97, 124, 129, 131, 173], "ζ = 1": [8, 37, 48, 57, 80, 80, 96, 97, 120, 129, 131, 173]}}, "density_of_states": {"bin_width_cm-1": 10, "percent_of_modes": [0, 0, 1, 4, 4, 5, 10, 8, 13, 14, 7, 7, 11, 7, 1, 0, 8, 1]}, "mean_frequency_cm-1": 96, "mean_frequency_by_element_cm-1": {"La": 103, "In": 87, "Te": 97}, "debye_temperature_of_the_mean_frequency_K": 185, "widest_gap_cm-1": 10, "branch_groups": [{"branches": 11, "range_cm-1": [0, 153], "kinetic_energy_percent": {"Te": 51, "La": 26, "In": 22}}, {"branches": 1, "range_cm-1": [163, 173], "kinetic_energy_percent": {"In": 54, "Te": 37}}], "zero_point_energy_meV_per_atom": 17.9, "vibrational_free_energy_meV_per_atom": {"50 K": 16, "100 K": 9, "200 K": -22, "298 K": -64, "600 K": -239, "1000 K": -531}, "vibrational_entropy_J_per_K_mol_atoms": {"50 K": 8.4, "100 K": 20.8, "200 K": 36.6, "298 K": 46.3, "600 K": 63.5, "1000 K": 76.2}, "isochoric_heat_capacity_J_per_K_mol_atoms": {"50 K": 13.9, "100 K": 21.1, "200 K": 23.9, "298 K": 24.4, "600 K": 24.8, "1000 K": 24.9}, "isochoric_specific_heat_at_298_K_J_per_g_K": 0.192, "mean_on_site_force_constant_N_per_m": {"La": 95, "In": 65, "Te": 78}, "rms_displacement_along_one_axis_at_298_K_Å": null, "rms_displacement_along_one_axis_at_0_K_Å": null, "rms_displacement_by_axis_at_298_K_Å": null}, "ground_state": {"method": "r²SCAN+rVV10", "program": "dft", "energy_above_hull_meV_per_atom": 0, "magnetic_order": "none"}, "notes_on_the_results": {"notes": ["The zone's boundary is listed only where a wave doubles the cell. The softest mode there has 97% of its kinetic energy on In, and moves the atoms mostly along b. In moves furthest.", "A mode at Γ or on the zone's boundary is too soft, beside the calculation's noise, to be sure of its frequency or that it's real, so the displacements are unsettled and may be far off, and the sums at 50 to 200 K are less sure than the rest.", "The remaining notes are on the crystal's structure and ground state.", "In r²SCAN+rVV10, a gap as narrow as this crystal's is often half the real one, or less."]}, "run_times": {"this_property": ["r²SCAN+rVV10 single point, 76 runs: from 13 s (4 atoms, 768 k-points) to 3.5 min (16 atoms, 192 k-points) on 16 vCPUs, summing to 94 min.", "r²SCAN DFPT permittivity and Born charges with their ground state (4 atoms, 324 k-points, further k-points of its own for the field's response): 35 s on 16 vCPUs (AMD EPYC).", "phonopy, phonon spectrum and thermal properties from given force constants (4 atoms): 1 s on 4 vCPUs (AMD EPYC).", "phonopy, phonon density of states from given force constants (4 atoms): 1 s on 4 vCPUs (AMD EPYC).", "phonopy, phonon dispersion from given force constants (4 atoms): 1 s on 4 vCPUs (AMD EPYC).", "Together these used 25 vCPU-hours."]}}